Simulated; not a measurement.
{"formula": "Li4TlBiO6", "space_group": "C2", "property": "spin–orbit splittings at the band edges", "method": {"name": "r²SCAN with spin–orbit coupling", "program": "dft", "known_error": "In our tests on 11 semiconductors with no atom heavier than tellurium, r²SCAN's split-off energies were typically 5% under the measured ones (in Carrier and Wei, arXiv:cond-mat/0403409), while its gaps are usually too narrow, and its spin splittings have had only one test against measurement (Sakano et al., arXiv:1205.3005)."}, "notes": ["The bands, and so the gap, were made self-consistent with spin–orbit coupling, with no atom moved.", "Coordinates of k are in the reciprocal axes of the conventional cell.", "The remaining notes are on the crystal's structure and ground state.", "The gap in r²SCAN is typically 20 to 30% too narrow, by our tests."], "structure": {"cell": {"a": 5.481, "b": 9.543, "c": 5.304, "beta": 109.8}, "sites": [["Li", "2a", 0, 0, 0], ["Li", "2a", 0, 0.3055, 0], ["Li", "2a", 0, 0.6429, 0], ["Li", "2b", 0, 0.1548, 0.5], ["Tl", "2b", 0, 0.8228, 0.5], ["Bi", "2b", 0, 0.4894, 0.5], ["O", "4c", 0.238, 0.4951, 0.2626], ["O", "4c", 0.2335, 0.3332, 0.7471], ["O", "4c", 0.2388, 0.6464, 0.7502]], "relaxed_in": "r²SCAN", "starting_structure": "a calculated one from the Open Quantum Materials Database"}, "values": {"r²SCAN_gap_without_the_coupling_eV": 1.87, "r²SCAN_gap_with_the_coupling_eV": 1.87, "valence_top_at": "near k = (0.07, 1, −0.07)", "conduction_bottom_at": "Γ", "valence_spin_splitting_meV": 8, "valence_spin_splitting_coefficient_α_eV_Å": 0.06, "conduction_spin_splitting_meV": 0, "conduction_spin_splitting_coefficient_α_eV_Å": "under 0.05"}, "ground_state": {"method": "r²SCAN", "program": "dft", "energy_above_hull_meV_per_atom": 19, "magnetic_order": "none"}, "notes_on_the_results": {"notes": ["Without the coupling, neither edge is a threefold level that lies clear of the other bands, so no split-off energy is given.", "Spins at the valence edge: the band's two branches lie 8.1 meV apart. The edge lies 0.095 Å⁻¹ from the zone-boundary point k = (0, 1, 0), where time reversal makes them meet, and 4.5 meV higher than the band there. Near that point they part by 2αk, with a linear coefficient α of 0.06 eV Å along [1 0 −1], under 0.05 along [0 1 0], and next to nothing at right angles to both. The spins point towards the point or away from it, in a radial pattern, one way where k lies along [1 0 −1] and the other way where it lies across that. Their component along any one axis makes up at most 83% of their squared length, with each direction of k weighted by its splitting squared. Rashba's pattern makes up 0% of the spins' squared length, with the same weights.", "Spins at the conduction edge: the band's two branches lie within 1 meV of each other. Near Γ they have no splitting that is linear in k, or one with a coefficient under 0.05 eV Å. The fit gives about 0.011, which is too small to be resolved here."]}, "run_times": {"this_property": ["r²SCAN+SOC single point with band energies (12 atoms, 80 k-points, with a search for the band edges over many further k-points): 11 s on 16 vCPUs (AMD EPYC)."]}}